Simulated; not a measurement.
{"material": "amorphous SiO₂/largely crystalline HfO₂ with an oxide layer of 50% Ge and 50% Lu", "family": "dipole layers between amorphous silica and largely crystalline hafnia", "design": {"dopant": "Ge", "codopant": "Lu", "share": 50}, "added_cations_1e14_per_cm2": {"Ge": 3.63, "Lu": 3.63}, "method": "Learned potentials made this structure. NEP89 quenched the two films, and PET-MAD relaxed them, and then, with every mass set to 25 u, melted the middle of the stack at 5000 K, held it at 3200 K for 4.5 ps, cooled it to 1400 K in 9 ps and then to 100 K, and relaxed it. r²SCAN at 500 eV (PAW, Γ point, dipole correction) then relaxed it for up to 12 steps, towards 0.12 eV/Å. Atoms tagged 0 stayed where the potentials put them, and those tagged 2 moved as one body. The undoped stacks' and crystalline oxides' values were calculated beforehand in the DFT code, with the same PAW files. A threshold shift is the vacuum step of a blank, which is the same stack with a layer of HfO₂, less this stack's.", "check_against_measurements": "This method missed its check: for six elements, differences between mean shifts were 0.32 V off, where 0.25 was allowed and predicting no change gives 0.44. That supports a large change's direction, and not its size. The other quantities are unchecked. No measured shift was compared for Ge. No measured shift was compared for Lu.", "limits": "There is no silicon channel, gate metal or fixed charge, and the layer was put at the interface by hand. The potentials have no explicit long-range electrostatics. PET-MAD's energies favour large dipoles more than r²SCAN's do, so it probably exaggerates differences between layers. The slab's free faces can set its gap. The melt's height is fixed by an assumed volume for each oxide, which the added thickness mostly repeats.", "note": "This is one small glass. Its step scatters from glass to glass by 0.6 to 1.2 V, depending on the layer, so only the mean of many is a prediction. A state's shares are as the DFT code divides it among the atoms, and another division would give other shares.", "zero_of_the_shifts": "The blank only adds HfO₂ to HfO₂, which should shift nothing, yet its vacuum step lies 0.26 ± 0.05 V from that of the stack with no layer, for an unknown cause. So the zero of these shifts is unsure by about that much, and those from the blank were mostly more negative than the measured ones. This layer's mean shift is negative from the blank and positive from the stack with no layer, so the calculation doesn't show which way it moves a threshold.", "threshold_shift_of_all_cells_V": {"mean": -0.124, "standard_error": 0.075, "cells": 124, "mean_from_the_stack_with_no_layer": 0.142}, "r2SCAN": {"vacuum_step_hafnia_less_silica_eV": -0.876, "slab_gap_eV": 3.595, "highest_filled_state_shares": {"O": 0.89, "Si": 0.02, "Hf": 0.01, "Ge": 0.01, "Lu": 0.07}, "lowest_empty_state_shares": {"O": 0.55, "Si": 0.02, "Hf": 0.24, "Ge": 0.18, "Lu": 0.01}, "threshold_shift_V": -0.539, "largest_force_left_eV_per_angstrom": 0.085, "dopants": {"Ge": {"effective_coordination_number": 3.91, "oxygen_bond_angstrom": 1.757, "share_of_its_oxygens_on_Si": 0.21, "share_of_its_oxygens_on_Hf": 0.57}, "Lu": {"effective_coordination_number": 5.11, "oxygen_bond_angstrom": 2.202, "share_of_its_oxygens_on_Si": 0.53, "share_of_its_oxygens_on_Hf": 0.53}}, "Si_O_Si_bridges": 39, "oxygens_on_one_Si": 18, "O_O_bonds": 0}, "structure_from_the_learned_potentials": {"cell_angstrom": [10.5, 10.5, 29.0], "elements": "O O O O O Si Si O Si Si Si O Si Si O O O Si O Si Si O O Si Si Si O O O O O Si O O O O O O O O Si O O O Si O O O O O O O O Si O O O Si Si O Si Si Si O Si O Si O O O O O Hf O O O Hf O Hf O O O O O O O Hf O O O Hf Hf O O O O Hf O O O O O O Hf Hf O Hf O Hf O O Hf O O Hf Hf O O Hf O Hf O Hf O Hf O Hf O O Hf O Hf O O Hf O O O O O O O Hf Hf Ge O Lu Ge O Ge O Lu O O O Ge O O O Lu O Lu O O O O", "tags": "1010110000001111001011010011000100110011101000010101110010110100101101102112222212121122122122212121111111122221112221122112111222121212212112111111111111111111111111", "positions_angstrom": [[9.668, 7.396, 10.403], [6.463, 9.793, 5.25], [7.518, 0.678, 12.128], [7.145, 3.904, 5.63], [9.777, 8.28, 13.098], [9.392, 0.725, 9.04], [5.062, 9.721, 6.088], [4.737, 3.018, 6.174], [2.286, 0.317, 6.167], [1.471, 7.931, 7.436], [6.609, 5.971, 8.523], [3.157, 4.156, 7.904], [2.102, 4.989, 13.246], [0.084, 1.129, 14.935], [1.297, 8.173, 8.997], [3.502, 5.34, 12.482], [5.326, 6.929, 8.148], [5.747, 4.28, 6.365], [1.153, 6.348, 13.114], [3.699, 2.698, 7.363], [0.258, 8.515, 10.17], [4.691, 7.057, 10.918], [3.79, 0.089, 5.531], [3.931, 5.611, 10.949], [8.681, 3.822, 6.198], [6.807, 9.943, 8.517], [10.044, 10.002, 9.881], [1.855, 8.741, 13.952], [4.597, 8.189, 5.978], [6.177, 4.528, 7.916], [0.676, 4.201, 8.542], [4.333, 2.75, 10.072], [8.748, 3.639, 7.818], [8.982, 10.395, 5.31], [1.279, 3.785, 12.607], [6.93, 6.282, 10.091], [1.889, 9.407, 6.879], [8.011, 6.479, 7.802], [9.81, 2.146, 9.777], [7.742, 0.665, 9.058], [2.173, 4.25, 9.192], [4.516, 2.015, 8.582], [3.647, 2.476, 20.073], [9.978, 0.842, 7.527], [9.97, 1.032, 5.911], [5.452, 10.163, 7.627], [8.366, 7.775, 5.488], [2.672, 2.953, 10.116], [2.732, 6.909, 7.184], [1.231, 8.605, 11.478], [0.962, 0.732, 5.303], [7.096, 7.868, 12.068], [5.158, 1.817, 11.111], [0.917, 7.965, 12.935], [9.45, 2.54, 5.551], [2.49, 1.681, 7.041], [9.056, 4.7, 13.292], [7.912, 9.303, 5.828], [6.207, 7.677, 10.75], [6.368, 8.972, 9.763], [9.066, 6.73, 6.542], [10.476, 7.592, 17.253], [4.341, 6.862, 6.839], [4.889, 5.607, 5.934], [5.962, 1.142, 12.358], [9.337, 5.275, 5.86], [9.712, 3.698, 9.133], [5.922, 2.092, 13.66], [0.046, 7.358, 6.872], [2.564, 5.59, 10.028], [9.272, 4.462, 10.484], [7.828, 9.237, 7.462], [9.363, 9.482, 22.21], [2.61, 6.673, 15.748], [2.648, 4.367, 14.718], [10.476, 0.732, 21.931], [6.694, 7.732, 23.301], [5.543, 2.482, 23.741], [4.104, 2.48, 22.221], [2.735, 9.474, 23.683], [9.201, 9.457, 20.15], [0.291, 5.982, 23.746], [7.635, 6.655, 14.89], [5.544, 5.985, 23.741], [6.114, 4.141, 19.355], [3.487, 4.644, 17.699], [6.695, 4.233, 23.306], [2.734, 5.977, 23.694], [6.958, 10.12, 18.612], [10.476, 4.23, 21.934], [9.36, 2.482, 22.213], [2.315, 7.934, 19.55], [2.698, 0.73, 21.736], [5.223, 4.23, 21.925], [2.735, 2.472, 23.7], [4.944, 7.864, 14.448], [9.362, 5.982, 22.209], [5.872, 7.55, 19.315], [0.291, 2.479, 23.75], [10.043, 1.197, 13.346], [4.125, 10.148, 15.418], [4.08, 0.412, 17.951], [0.941, 8.784, 16.672], [2.602, 8.572, 15.739], [8.342, 0.582, 19.644], [4.03, 9.51, 20.092], [7.952, 10.02, 16.631], [5.225, 7.728, 21.915], [4.106, 5.978, 22.22], [2.701, 7.718, 21.735], [7.982, 2.486, 23.678], [5.143, 9.157, 18.374], [7.041, 3.892, 15.575], [9.035, 3.926, 17.633], [1.443, 7.727, 23.32], [1.442, 4.227, 23.326], [7.951, 4.232, 21.722], [5.159, 5.87, 16.334], [8.702, 9.999, 13.286], [7.951, 0.736, 21.721], [6.692, 0.733, 23.304], [9.094, 5.942, 20.134], [10.356, 2.521, 17.9], [7.982, 9.483, 23.671], [8.115, 4.404, 19.359], [1.481, 9.7, 19.629], [2.79, 0.652, 19.545], [2.699, 4.22, 21.742], [0.292, 9.48, 23.748], [4.108, 9.478, 22.212], [9.09, 2.484, 19.914], [1.444, 0.728, 23.322], [3.47, 8.139, 17.832], [10.479, 7.733, 21.926], [2.723, 4.155, 19.58], [5.543, 9.482, 23.734], [7.983, 5.986, 23.673], [9.474, 10.39, 15.243], [7.953, 7.73, 21.719], [0.925, 3.759, 19.132], [6.295, 8.522, 16.698], [5.221, 0.732, 21.919], [3.194, 1.31, 16.365], [5.411, 5.729, 18.499], [3.442, 5.213, 16.032], [4.472, 2.711, 15.924], [8.662, 6.333, 11.846], [6.158, 2.488, 15.383], [9.03, 8.389, 17.531], [5.351, 9.561, 14.25], [7.385, 5.947, 18.128], [9.898, 3.172, 12.214], [5.088, 10.277, 12.702], [7.132, 9.65, 14.528], [6.799, 1.099, 16.238], [6.173, 7.135, 15.54], [1.868, 1.651, 17.886], [9.234, 0.78, 17.84], [10.225, 6.336, 16.32], [8.836, 4.971, 15.493], [10.303, 2.47, 15.801], [8.091, 7.65, 19.399], [1.638, 0.756, 15.19], [3.672, 5.988, 19.963], [0.753, 7.156, 18.666], [4.818, 4.314, 10.395]]}, "structure_after_r2SCAN": {"cell_angstrom": [10.5, 10.5, 29.0], "elements": "O O O O O Si Si O Si Si Si O Si Si O O O Si O Si Si O O Si Si Si O O O O O Si O O O O O O O O Si O O O Si O O O O O O O O Si O O O Si Si O Si Si Si O Si O Si O O O O O Hf O O O Hf O Hf O O O O O O O Hf O O O Hf Hf O O O O Hf O O O O O O Hf Hf O Hf O Hf O O Hf O O Hf Hf O O Hf O Hf O Hf O Hf O Hf O O Hf O Hf O O Hf O O O O O O O Hf Hf Ge O Lu Ge O Ge O Lu O O O Ge O O O Lu O Lu O O O O", "tags": "1010110000001111001011010011000100110011101000010101110010110100101101102112222212121122122122212121111111122221112221122112111222121212212112111111111111111111111111", "positions_angstrom": [[9.551, 7.388, 10.248], [6.463, 9.793, 5.25], [6.914, 0.41, 12.133], [7.145, 3.904, 5.63], [9.481, 8.151, 13.016], [9.358, 0.737, 9.016], [5.062, 9.721, 6.088], [4.737, 3.018, 6.174], [2.286, 0.317, 6.167], [1.471, 7.931, 7.436], [6.609, 5.971, 8.523], [3.157, 4.156, 7.904], [1.713, 4.901, 13.026], [-0.672, 0.944, 14.786], [1.277, 8.181, 8.992], [3.198, 5.302, 12.45], [5.326, 6.929, 8.148], [5.747, 4.28, 6.365], [0.744, 6.251, 12.833], [3.699, 2.698, 7.363], [0.152, 8.511, 10.09], [4.67, 6.983, 11.006], [3.79, 0.089, 5.531], [3.842, 5.565, 10.991], [8.681, 3.822, 6.198], [6.807, 9.943, 8.517], [9.968, 9.994, 9.814], [1.557, 8.575, 13.89], [4.597, 8.189, 5.978], [6.177, 4.528, 7.916], [0.676, 4.201, 8.542], [4.197, 2.701, 10.069], [8.748, 3.639, 7.818], [8.982, 10.395, 5.31], [0.949, 3.704, 12.305], [6.889, 6.293, 10.102], [1.889, 9.407, 6.879], [8.011, 6.479, 7.802], [9.77, 2.15, 9.766], [7.708, 0.689, 9.048], [2.156, 4.263, 9.168], [4.516, 2.015, 8.582], [2.712, 2.454, 19.958], [9.978, 0.842, 7.527], [9.97, 1.032, 5.911], [5.452, 10.163, 7.627], [8.366, 7.775, 5.488], [2.564, 2.94, 10.058], [2.732, 6.909, 7.184], [1.026, 8.618, 11.445], [0.962, 0.732, 5.303], [7.052, 7.962, 12.047], [4.772, 1.621, 11.084], [0.608, 7.909, 12.829], [9.45, 2.54, 5.551], [2.49, 1.681, 7.041], [8.692, 4.567, 13.189], [7.912, 9.303, 5.828], [6.139, 7.676, 10.741], [6.327, 8.954, 9.741], [9.066, 6.73, 6.542], [9.685, 7.463, 17.139], [4.341, 6.862, 6.839], [4.889, 5.607, 5.934], [5.367, 0.849, 12.358], [9.337, 5.275, 5.86], [9.711, 3.704, 9.118], [5.153, 1.745, 13.664], [0.046, 7.358, 6.872], [2.556, 5.613, 9.968], [9.168, 4.462, 10.426], [7.828, 9.237, 7.462], [8.396, 9.469, 22.093], [1.786, 6.452, 15.754], [2.084, 4.26, 14.52], [9.509, 0.719, 21.813], [5.728, 7.718, 23.184], [4.576, 2.469, 23.623], [3.137, 2.467, 22.104], [1.768, 9.46, 23.566], [8.297, 9.442, 20.039], [-0.676, 5.969, 23.629], [6.932, 6.51, 14.829], [4.577, 5.972, 23.623], [5.263, 4.08, 19.256], [2.684, 4.517, 17.626], [5.728, 4.219, 23.189], [1.767, 5.963, 23.577], [6.118, 10.046, 18.509], [9.51, 4.217, 21.816], [8.393, 2.469, 22.096], [1.471, 7.882, 19.463], [1.731, 0.717, 21.618], [4.257, 4.217, 21.807], [1.768, 2.459, 23.582], [4.242, 7.655, 14.429], [8.395, 5.969, 22.092], [5.014, 7.491, 19.275], [-0.676, 2.466, 23.633], [9.407, 0.992, 13.188], [3.436, 10.0, 15.392], [3.221, 0.309, 17.849], [0.165, 8.607, 16.484], [1.927, 8.348, 15.778], [7.458, 0.568, 19.528], [3.141, 9.471, 19.981], [7.18, 9.897, 16.526], [4.258, 7.715, 21.798], [3.139, 5.965, 22.103], [1.734, 7.705, 21.617], [7.015, 2.472, 23.561], [4.329, 9.09, 18.315], [6.289, 3.766, 15.256], [8.15, 3.801, 17.457], [0.476, 7.714, 23.202], [0.475, 4.214, 23.209], [6.984, 4.219, 21.604], [4.407, 5.715, 16.286], [8.003, 9.631, 13.186], [6.984, 0.723, 21.604], [5.725, 0.719, 23.186], [8.204, 5.903, 20.01], [9.507, 2.423, 17.71], [7.015, 9.469, 23.554], [7.259, 4.358, 19.203], [0.626, 9.647, 19.429], [1.903, 0.618, 19.397], [1.732, 4.206, 21.625], [-0.675, 9.466, 23.63], [3.141, 9.465, 22.095], [8.176, 2.466, 19.814], [0.477, 0.715, 23.204], [2.712, 7.986, 17.768], [9.512, 7.719, 21.808], [1.783, 4.118, 19.462], [4.577, 9.469, 23.616], [7.016, 5.973, 23.556], [8.718, 10.224, 15.128], [6.986, 7.717, 21.601], [0.013, 3.676, 18.972], [5.53, 8.372, 16.67], [4.255, 0.719, 21.802], [2.424, 1.191, 16.227], [4.533, 5.665, 18.449], [2.733, 5.042, 15.939], [3.723, 2.606, 15.853], [8.661, 6.261, 11.766], [5.407, 2.345, 15.307], [8.26, 8.286, 17.428], [4.601, 9.359, 14.206], [6.5, 5.903, 18.009], [9.547, 3.008, 12.132], [4.458, 9.985, 12.594], [6.4, 9.452, 14.488], [6.061, 1.01, 16.221], [5.484, 6.962, 15.536], [1.05, 1.594, 17.708], [8.427, 0.688, 17.756], [9.434, 6.182, 16.246], [8.13, 4.79, 15.331], [9.507, 2.31, 15.625], [7.214, 7.617, 19.287], [0.885, 0.61, 15.066], [2.754, 5.956, 19.862], [-0.044, 7.057, 18.561], [4.727, 4.235, 10.497]]}, "run_times": ["melt and quench of 2 cells with the learned potential PET-MAD, 64 runs (166 atoms): 2,081 to 5,269 s each on 4 vCPUs (AMD EPYC, Intel Xeon).", "r²SCAN relaxation, 128 runs (166 atoms): 111 to 739 s each on 16 vCPUs (AMD EPYC, Intel Xeon).", "HSE06 single point, 4 runs (166 atoms): 415 to 2,049 s each on 16 vCPUs (AMD EPYC, Intel Xeon)."]}